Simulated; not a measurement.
{"formula": "TiW3", "space_group": "Fm-3m", "property": "lattice thermal conductivity", "of": {"temperature_K": 300}, "method": {"name": "the phonons' Boltzmann equation with three-phonon, four-phonon and isotope scattering but none by electrons, and wave-like tunnelling between branches, on forces from r²SCAN", "program": "The DFT code, phono3py 4.13 and FourPhonon 1.3, with our own scripts for the force constants", "known_error": "In our test on six metals, against the lattice's part in published calculations that have the electrons' scattering, three came within 15% and three were about 2 to 4 times too high, and four carbides and nitrides that we checked for their high values were 4 to 9 times too high."}, "notes": ["The conductivity is the ordered model's. Scattering by disorder is left out, so the disordered alloy's may be several times lower, above all where it mixes unlike masses.", "The conductivity is a mean over directions, for the perfect lattice as it is at 0 K, whether or not that survives to this temperature.", "The force constants were fitted to the forces in 72 randomly displaced supercells, without the long-range forces of Born charges, which need a gap.", "In r²SCAN the crystal has no gap, or one of under 0.1 eV. Heat that electrons carry, which is most of a good metal's, is left out, and so is their scattering of phonons. In our test, InAs, InSb and black phosphorus, whose calculated gaps are under 0.1 eV, came within 13% of their measured conductivities. Cu, TiC and θ-TaN came within 15% of the lattice's part in published calculations that have that scattering, but W was 4 times as high. Al was about 2 to 3.5 times as high as published even without it. TiN, HfN, TaC and NbC, which were checked for their high values, were 4 to 9 times as high as published lattice parts.", "The strongest bonds set the cubic forces' share, which says little of a loosely held atom.", "The carriers' medians are weighted by the heat that each mode carries, and that of the free path needn't be the product of the other two. These medians follow whichever modes still carry the heat, so more scattering can raise them.", "Branches are counted from the lowest at each wavevector.", "The phonons' mesh has 3,375 wavevectors, and a listed mode's share of the heat is that of all its equivalent wavevectors together. The modes nearest Γ also stand for the longer waves that the mesh misses, so their shares, and those of the lowest frequencies, depend on the mesh.", "The grains' walls are taken to scatter every phonon.", "The heat capacity and the diffusivity too are the vibrations' alone.", "The supercells' electrons are smeared by 0.2 eV, which weakens any anomaly that comes from the Fermi surface.", "Wavevectors q are in the reciprocal axes of the conventional cell.", "The values leave out spin–orbit coupling."], "caution": "Some of these results are doubtful; see the notes after them.", "structure": {"cell": {"a": 6.32}, "sites": [["Ti", "4a", 0, 0, 0], ["W", "4b", 0.5, 0.5, 0.5], ["W", "8c", 0.25, 0.25, 0.25]], "relaxed_in": "r²SCAN", "starting_structure": "an ordered model of a disordered alloy, made by putting other elements into a structure from the Materials Project or the Crystallography Open Database and relaxing it with the learned potential PET-OMat"}, "values": {"conductivity_W_per_m_K": 66, "isotopically_pure_conductivity_W_per_m_K": 69, "conductivity_in_100_nm_grains_W_per_m_K": 25, "lattice_thermal_diffusivity_mm2_per_s": 27, "isochoric_heat_capacity_MJ_per_m3_K": 2.45, "heat_carriers": {"median_free_path_nm": 190, "median_speed_km_per_s": 2.6, "median_lifetime_ps": 74, "percent_of_heat_capacity_that_carries_half_the_heat": 4.2}, "frequency_below_which_heat_is_carried_cm-1": {"50%": 83, "90%": 132}, "percent_of_heat_by_frequency_cm-1": {"0 to 20": 4, "20 to 40": 7, "40 to 60": 17, "60 to 80": 17, "80 to 100": 24, "100 to 120": 17, "120 to 140": 7, "140 to 160": 4, "over 160": 3}, "percent_of_heat_by_branch": {"1": 32, "2": 32, "3": 29, "4": 2, "5": 1, "6": 2, "7 to 12": 3}, "modes_that_carry_the_most_heat": [{"branch": 3, "at": "q = (1/5, 1/15, 1/15)", "equivalent_wavevectors": 24, "frequency_cm-1": 57, "speed_km_per_s": 4.8, "lifetime_ps": 160, "percent_of_heat": 3.3}, {"branch": 3, "at": "q = (2/15, 2/15, 0)", "equivalent_wavevectors": 12, "frequency_cm-1": 48, "speed_km_per_s": 4.7, "lifetime_ps": 200, "percent_of_heat": 2.2}, {"branch": 3, "at": "q = (2/15, 0, 0)", "equivalent_wavevectors": 6, "frequency_cm-1": 36, "speed_km_per_s": 5.0, "lifetime_ps": 240, "percent_of_heat": 1.8}, {"branch": 3, "at": "q = (1/15, 1/15, 1/15)", "equivalent_wavevectors": 8, "frequency_cm-1": 30, "speed_km_per_s": 4.8, "lifetime_ps": 180, "percent_of_heat": 1.8}, {"branch": 3, "at": "q = (1/5, 1/5, 1/15)", "equivalent_wavevectors": 24, "frequency_cm-1": 73, "speed_km_per_s": 4.4, "lifetime_ps": 100, "percent_of_heat": 1.7}, {"branch": 1, "at": "q = (1/15, 1/15, 1/15)", "equivalent_wavevectors": 8, "frequency_cm-1": 16, "speed_km_per_s": 2.6, "lifetime_ps": 580, "percent_of_heat": 1.6}, {"branch": 2, "at": "q = (1/15, 1/15, 1/15)", "equivalent_wavevectors": 8, "frequency_cm-1": 16, "speed_km_per_s": 2.6, "lifetime_ps": 580, "percent_of_heat": 1.6}, {"branch": 3, "at": "q = (4/15, 2/15, 0)", "equivalent_wavevectors": 24, "frequency_cm-1": 76, "speed_km_per_s": 4.6, "lifetime_ps": 92, "percent_of_heat": 1.6}], "heat_capacity_weighted_anharmonic_linewidth_percent_of_frequency": 0.16, "cubic_forces_at_classical_thermal_displacements_percent_of_harmonic": 8, "four_phonon_percent_of_heat_carrying_phonons_scattering": 4, "tunnelling_percent_of_conductivity": 0}, "ground_state": {"method": "r²SCAN", "program": "dft", "energy_above_hull_meV_per_atom": 35, "magnetic_order": "none"}, "notes_on_the_results": {"notes": ["Its phonons live so long that scattering by electrons, which is left out, may well dominate. So the conductivity may be several times too high, and fall too fast with temperature.", "The conductivity would be 5% higher without four-phonon scattering, and 2% lower in the relaxation-time approximation.", "Our own correction for the longest sound waves, which phono3py's mesh samples poorly, gives 4% of the conductivity.", "A separate calculation of its harmonic spectrum, by frozen waves, found no imaginary mode at its own wavevectors.", "The remaining notes are on the crystal's structure and ground state.", "Another structure of this formula, one built by analogy with a form of TiMo₃, in space group Immm, lies 12 meV per atom below the crystal."]}, "run_times": {"this_property": ["Drawing of randomly displaced supercells: 1 s on 4 vCPUs (Intel Xeon).", "r²SCAN single point, 66 runs: from 11 s (16 atoms, 96 k-points) to 54 s (32 atoms, 90 k-points) on 16 vCPUs, summing to 27 min.", "r²SCAN single point, 10 runs: from 27 s (16 atoms, 4×4×4 k-mesh) to 59 s (20 atoms, 48 k-points) on 4 vCPUs, summing to 5.6 min.", "phono3py and FourPhonon, phonon Boltzmann transport with three-phonon scattering and randomly sampled four-phonon processes, after a fit of force constants to given forces (4 atoms, 3,375 three-phonon q-points): 71 s on 16 vCPUs (Intel Xeon).", "Together these used 7.8 vCPU-hours."]}}